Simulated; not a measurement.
{"formula": "CaIrCu", "space_group": "Imma", "property": "plasma frequency and Fermi velocity", "method": {"name": "r²SCAN", "program": "The DFT code and BoltzTraP2 26.3.1", "known_error": "In our tests on 28 metals, its plasma frequencies missed the measured ones by 13% in the median and were mostly too high, most of all in the magnets Fe and FeSn, at 1.7 and 2.6 times the measured."}, "notes": ["BoltzTraP2 interpolated the bands from 865 irreducible k-points. The sums over the Fermi surface are at 300 K, without spin–orbit coupling. The plasma frequency is Drude's, unscreened. All electrons are taken to have one mean free path λ, which isn't calculated. Correlations that make electrons heavier are left out.", "These are the figures of the magnetic order that is given, and can change much with that order.", "The remaining notes are on the crystal's structure and ground state.", "The magnetic orders were compared without spin–orbit coupling, which is strong on Ir, and can change which is lowest."], "caution": "The crystal's structure or ground state is in some doubt; see the notes after the results.", "structure": {"cell": {"a": 5.209, "b": 5.264, "c": 7.473}, "sites": [["Ca", "4e", 0, 0.25, 0.6301], ["Ir", "4a", 0, 0, 0], ["Cu", "4c", 0.25, 0.25, 0.25]], "relaxed_in": "r²SCAN", "starting_structure": "a calculated one from the Alexandria database"}, "values": {"plasma_frequency_eV": 4.19, "rms_fermi_velocity_1e5_m_per_s": 4.41, "resistivity_times_mean_free_path_1e-16_ohm_m2": 13.9, "lowest_plasma_frequency_eV": 3.03, "highest_plasma_frequency_eV": 5.59, "resistivity_times_mean_free_path_along_best_axis_1e-16_ohm_m2": 8.67, "resistivity_times_mean_free_path_along_worst_axis_1e-16_ohm_m2": 21.9, "spin_polarisation_of_current_percent": 5}, "ground_state": {"method": "r²SCAN", "program": "dft", "energy_above_hull_meV_per_atom": 0, "magnetic_order": "ferromagnetic"}, "notes_on_the_results": {"notes": ["The plasma frequency is 5.59 eV along b, 3.48 along c and 3.03 along a, with a root mean square of 4.19.", "The resistivity times λ is 8.67 × 10⁻¹⁶ Ω m² along b, 18.3 along c and 21.9 along a, with a harmonic mean of 13.9.", "The mean plasma frequency is 3.04 eV for the majority spin and 2.88 eV for the minority spin, which add in squares. In these sums the two spins have 0.33 and 0.26 states per eV and atom, with root-mean-square velocities of 4.30 and 4.54 × 10⁵ m/s. With one relaxation time, the current's spin polarisation is 5%, in favour of the majority spin.", "The remaining notes are on the crystal's structure and ground state.", "DFT often gives a metal weak moments that the real one lacks, so this one's may not be real.", "Spin–orbit coupling takes the ground state's largest spin moment from 0.34 to 0.22 μB."]}, "run_times": {"this_property": ["r²SCAN single point with band energies, 6 runs (6 atoms, 10×10×10 k-mesh, spin-polarised): from 13 s (bands at 125 k-points) to 23 s (bands at 320 k-points) on 16 vCPUs (AMD EPYC), summing to 2.0 min.", "BoltzTraP2, band interpolation and Boltzmann transport, 3 runs (6 atoms, 10 bands): from 16 s (125 irreducible k-points) to 19 s (865 irreducible k-points) on 4 vCPUs (Intel Xeon), summing to 53 s.", "Together these used 35 vCPU-minutes."]}}